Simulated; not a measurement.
{"formula": "MgSbO2Br", "space_group": "P2_1/m", "property": "electric field gradients and quadrupole couplings", "method": {"name": "r²SCAN+rVV10", "program": "dft", "known_error": "In our tests on 74 crystals, 83 quadrupole couplings of various elements lay typically 10% from the measured ones, and within 25% four times in five, though small ones can be far off."}, "notes": ["The gradients are for atoms at rest. Vzz is the tensor's principal value of largest size. A coupling is the size of eQVzz/h, for the isotope's tabulated quadrupole moment Q (Stone, IAEA, INDC(NDS)-0833, 2021). A site's number counts its element's sites in the structure's order.", "Spin–orbit coupling is left out, which can move the gradients at and beside Sb. In our tests it moved some heavy elements' by next to nothing, and Bi's in Bi₂Se₃ by over half.", "The remaining notes are on the crystal's structure and ground state.", "The gap in r²SCAN+rVV10 is typically 20 to 30% too narrow, by our tests."], "values": {"sites": {"Mg": {"Vzz_1e21_V_per_m2": 1.96, "asymmetry": 0.14, "isotope": "25Mg", "quadrupole_coupling_size_MHz": 9.44, "highest_NQR_line_MHz": 2.82}, "Sb": {"Vzz_1e21_V_per_m2": -29.0, "asymmetry": 0.21, "isotope": "121Sb", "quadrupole_coupling_size_MHz": 380, "highest_NQR_line_MHz": 113}, "O1": {"Vzz_1e21_V_per_m2": 6.27, "asymmetry": 0.0, "isotope": "17O", "quadrupole_coupling_size_MHz": 3.88, "highest_NQR_line_MHz": 1.16}, "O2": {"Vzz_1e21_V_per_m2": -4.59, "asymmetry": 0.01, "isotope": "17O", "quadrupole_coupling_size_MHz": 2.84, "highest_NQR_line_MHz": 0.852}, "Br": {"Vzz_1e21_V_per_m2": 13.9, "asymmetry": 0.05, "Vzz_axis": "towards a neighbouring Mg", "isotope": "79Br", "quadrupole_coupling_size_MHz": 104, "highest_NQR_line_MHz": 52.0}}}, "structure": {"cell": {"a": 6.109, "b": 3.935, "c": 7.33, "beta": 98.92}, "sites": [["Mg", "2e", 0.1154, 0.25, 0.3901], ["Sb", "2e", 0.1834, 0.25, 0.896], ["O", "2e", 0.0009, 0.25, 0.6406], ["O", "2e", 0.9694, 0.25, 0.1043], ["Br", "2e", 0.5141, 0.25, 0.3081]], "relaxed_in": "r²SCAN+rVV10", "starting_structure": "a calculated one from the Alexandria database"}, "ground_state": {"method": "r²SCAN+rVV10", "program": "dft", "energy_above_hull_meV_per_atom": 34, "magnetic_order": "none"}, "notes_on_the_results": {"notes": ["By Löwdin's projections, Br's p orbital along the axis of Vzz holds 1.83 electrons, and the two across it 1.90 each on average. These counts move charge from anions to cations, so they compare only between sites with like neighbours, and to about 0.03 electron. In our tests an imbalance of under 0.2 electron followed the gradient poorly."]}, "run_times": {"this_property": ["r²SCAN+rVV10 single point with electric field gradients (10 atoms, 210 k-points): 17 s on 4 vCPUs (Intel Xeon).", "r²SCAN+rVV10 single point (10 atoms, 210 k-points): 16 s on 4 vCPUs (Intel Xeon).", "Together these used 2.2 vCPU-minutes."]}}